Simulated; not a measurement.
{"formula": "NaMnGeF5", "space_group": "C2/c", "property": "magnetic ground state among collinear orders", "method": {"name": "r²SCAN+U (U = 1.7 eV on Mn)", "program": "dft", "known_error": "On oxides and halides with a U in our tests, it told rightly whether a magnet has a net moment or is an antiferromagnet in 158 of 184, missed measured ordered moments by 0.3 μB on average, and gave an order to 10 of 11 that really have none. Its competing phases and elements may have used any of our builds. Put on one zero, their energies agreed within 0.13 meV per atom in nine of ten, but about one magnetic run in fifty ended in another state."}, "notes": ["The moments are spins alone, and a site's is that within a sphere whose radius is about 0.4 of its atom's shortest bond.", "In our tests on five chlorides and bromides, the gap in r²SCAN with a U was up to 1.5 eV too narrow. We have tested no fluoride, whose gap may be several eV too narrow."], "caution": "Some of these results are doubtful; see the notes after them.", "structure": {"cell": {"a": 7.931, "b": 8.619, "c": 7.951, "beta": 115.96}, "sites": [["Na", "4e", 0, 0.0568, 0.25], ["Mn", "4c", 0.25, 0.25, 0], ["Ge", "4e", 0, 0.4567, 0.25], ["F", "4e", 0, 0.7917, 0.25], ["F", "8f", 0.0768, 0.2912, 0.1415], ["F", "8f", 0.2217, 0.0045, 0.0309]], "relaxed_in": "r²SCAN+U (U = 1.7 eV on Mn)", "starting_structure": "a calculated one from the Alexandria database"}, "values": {"magnetic_order": "antiferromagnetic", "kind_of_order_is_decided_in_this_method": true, "net_moment_μB_per_formula_unit": 0.0, "site_moments_μB": {"Mn": [4.29, -4.29]}, "list_of_orders": [{"order": "the ground state's order (spins opposed in all of the Mn–Mn pairs at 4.21 Å, half at 5.86 Å and all at 6.73 Å)", "energy_meV_per_magnetic_atom": -6.2}, {"order": "spins opposed in all of the Mn–Mn pairs at 4.21 Å, half at 5.86 Å and none at 6.73 Å", "energy_meV_per_magnetic_atom": -5.9}, {"order": "spins opposed in half of the Mn–Mn pairs at 4.21 Å, 3/4 at 5.86 Å and half at 6.73 Å", "energy_meV_per_magnetic_atom": -3.2}, {"order": "spins opposed in half of the Mn–Mn pairs at 4.21 Å, 1/4 at 5.86 Å and half at 6.73 Å", "energy_meV_per_magnetic_atom": -3.1}, {"order": "parallel spins", "energy_meV_per_magnetic_atom": 0}]}, "ground_state": {"method": "r²SCAN+U", "program": "dft", "energy_above_hull_meV_per_atom": 172}, "notes_on_the_results": {"notes": ["By their coarse meshes of k-points, the list's energies can be several meV off.", "Spins are opposed in all of the Mn–Mn pairs at 4.21 Å and in half at 5.86 Å. The spins form alternating (001) layers, 3.6 Å apart. The pairs that F bridges at over 140° are Mn–F–Mn at 4.21 Å (161°), all opposed.", "This is the lowest state found from eight collinear starts. The list's distances and energies, per Mn, are from rougher runs with fewer k-points, on the structure relaxed from parallel spins. With the full k-points, and relaxed only where that promised a gain, this state lies 6.1 meV per Mn below parallel spins. Relaxing this order promised next to no gain, so its structure is the one to which the parallel start relaxed. The list leaves out further states, from −0.4 up."]}}